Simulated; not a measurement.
{"formula": "Ti4VIr5", "space_group": "Pmmm", "property": "orbital make-up of the electronic states", "method": {"name": "r²SCAN, with Löwdin's projections of the states", "program": "our DFT code", "known_error": "In our tests on 61 crystals, our DFT code and VASP agreed within 0.05 eV on a centre and 1 point on a share nine times in ten, but another choice of orbitals often changes a share by 10 to 60% of itself, and typically moves a centre by 0.1 eV, or by 0.3 for an early metal's d and 0.7 for a metal's p."}, "notes": ["Our DFT code projects the states on free atoms' orbitals, made orthogonal by Löwdin's method, and our own script averages over energy, so counts and shares are approximate.", "A shell's centre is the mean energy of the middle 80% of its filled states, over all its element's atoms, and its marks are the means around their 10% and 90% points. Its count includes its share of the bonds, so a formally empty shell has one too.", "Energies are from the Fermi level, and states are counted down to −12 eV, or −17 for Ti 3d and V 3d. A shell may have gaps between its marks, so its centre is a mean and needn't be a level. Weight in a distant band can pull a mark far out, and the centre too.", "Densities of states are of both spins, and are converged to about 5%, except beside narrow peaks and in dips. Those at the Fermi level are averaged over about 0.1 eV, so beside a steep edge they take in its tail.", "The rest of the states lies in shells that aren't named, such as most elements' outer s, or in no orbital, as between the atoms. Most metals' empty p shells aren't projected on, so their neighbours' counts and shares take in part of that weight.", "These states are calculated without spin–orbit coupling, which would split Ir 5d.", "The remaining notes are on the crystal's structure and ground state.", "r²SCAN can give a metal moments that are too large, or that the real one lacks, and can choose the wrong order."], "caution": "The crystal's structure or ground state is in some doubt; see the notes after the results.", "structure": {"cell": {"a": 2.901, "b": 5.902, "c": 17.072}, "sites": [["Ti", "4u", 0, 0.2284, 0.1975], ["Ti", "4u", 0, 0.2603, 0.3985], ["V", "2m", 0, 0.2849, 0], ["Ir", "1d", 0.5, 0, 0.5], ["Ir", "1h", 0.5, 0.5, 0.5], ["Ir", "2s", 0.5, 0, 0.0846], ["Ir", "2s", 0.5, 0, 0.3083], ["Ir", "2t", 0.5, 0.5, 0.1084], ["Ir", "2t", 0.5, 0.5, 0.2902]], "relaxed_in": "r²SCAN", "starting_structure": "a calculated one from the Alexandria database"}, "values": {"filled_shells": {"Ti 3d": {"electrons_per_atom": 2.8, "centre_eV": -2.9, "lower_mark_eV": -5.5, "upper_mark_eV": -0.4}, "V 3d": {"electrons_per_atom": 3.8, "centre_eV": -2.58, "lower_mark_eV": -5.4, "upper_mark_eV": -0.5}, "Ir 5d": {"electrons_per_atom": 7.9, "centre_eV": -3.73, "lower_mark_eV": -5.5, "upper_mark_eV": -1.8}}, "states_at_the_fermi_level_per_eV_per_atom": 0.56, "mean_states_per_eV_per_atom_in_ranges_from_the_fermi_level": {"−1.5 to 0 eV": 0.57, "−0.3 to 0 eV": 0.56, "0 to 0.3 eV": 0.77, "0 to 1.5 eV": 1.3}, "shares_at_the_fermi_level_percent": {"Ti 3d": 59, "Ir 5d": 20, "V 3d": 11, "the rest": 10}, "states_at_the_fermi_level_per_eV_per_atom_of_its_element": {"Ti 3d": 0.82, "V 3d": 0.62, "Ir 5d": 0.22}}, "ground_state": {"method": "r²SCAN", "program": "our DFT code", "energy_above_hull_meV_per_atom": 46, "magnetic_order": "ferromagnetic", "kind_of_order_is_decided_in_this_method": false}, "notes_on_the_results": {"notes": ["Within 1.5 eV of the Fermi level the density of states, per eV and atom and averaged over about 0.1 eV, is highest (1.66) at +0.95 eV. Within 1.5 eV of the Fermi level it is lowest (0.50) at −0.75 eV.", "The remaining notes are on the crystal's structure and ground state.", "The crystal's relaxation began in space group P4/mmm with 10 atoms in the primitive cell, and didn't keep that symmetry.", "The magnetic order is undecided, since the lowest states are too close to rank with confidence."]}, "run_times": {"this_property": ["Our DFT code, r²SCAN single point with density of states (40 atoms, 108 k-points, 552-point k-mesh for the density of states, spin-polarised): 14 min on 16 vCPUs (Intel Xeon)."]}}